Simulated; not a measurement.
{"material": "amorphous SiO₂/largely crystalline HfO₂ with an oxide layer of 75% Ag and 25% Sr", "family": "dipole layers between amorphous silica and largely crystalline hafnia", "design": {"dopant": "Ag", "codopant": "Sr", "share": 25}, "added_cations_1e14_per_cm2": {"Ag": 5.44, "Sr": 1.81}, "method": "Learned potentials made this structure. NEP89 quenched the two films, and PET-MAD relaxed them, and then, with every mass set to 25 u, melted the middle of the stack at 5000 K, held it at 3200 K for 4.5 ps, cooled it to 1400 K in 9 ps and then to 100 K, and relaxed it. r²SCAN at 500 eV (PAW, Γ point, dipole correction) then relaxed it for up to 12 steps, towards 0.12 eV/Å. Atoms tagged 0 stayed where the potentials put them, and those tagged 2 moved as one body. The undoped stacks' and crystalline oxides' values were calculated beforehand in the DFT code, with the same PAW files. A threshold shift is the vacuum step of a blank, which is the same stack with a layer of HfO₂, less this stack's.", "check_against_measurements": "This method missed its check: for six elements, differences between mean shifts were 0.32 V off, where 0.25 was allowed and predicting no change gives 0.44. That supports a large change's direction, and not its size. The other quantities are unchecked. No measured shift was compared for Ag. Measured with Sr alone, in other stacks: the most negative of five caps of unknown dose (Kirsch et al., Applied Physics Letters, 2008), whose shifts were 0.25 to 0.6 V in size (Sivasubramani et al., VLSI Symposium 2007).", "limits": "There is no silicon channel, gate metal or fixed charge, and the layer was put at the interface by hand. The potentials have no explicit long-range electrostatics. PET-MAD's energies favour large dipoles more than r²SCAN's do, so it probably exaggerates differences between layers. The slab's free faces can set its gap. The melt's height is fixed by an assumed volume for each oxide, which the added thickness mostly repeats.", "note": "This is one small glass. Its step scatters from glass to glass by 0.6 to 1.2 V, depending on the layer, so only the mean of many is a prediction. A state's shares are as the DFT code divides it among the atoms, and another division would give other shares.", "zero_of_the_shifts": "The blank only adds HfO₂ to HfO₂, which should shift nothing, yet its vacuum step lies 0.26 ± 0.05 V from that of the stack with no layer, for an unknown cause. So the zero of these shifts is unsure by about that much, and those from the blank were mostly more negative than the measured ones.", "threshold_shift_of_all_cells_V": {"mean": -1.051, "standard_error": 0.075, "cells": 123, "mean_from_the_stack_with_no_layer": -0.787}, "r2SCAN": {"vacuum_step_hafnia_less_silica_eV": -1.061, "slab_gap_eV": 1.992, "highest_filled_state_shares": {"Si": 0.01, "O": 0.44, "Hf": 0.03, "Ag": 0.52, "Sr": 0.0}, "lowest_empty_state_shares": {"Si": 0.02, "O": 0.34, "Hf": 0.02, "Ag": 0.61, "Sr": 0.01}, "threshold_shift_V": -0.467, "largest_force_left_eV_per_angstrom": 0.323, "dopants": {"Ag": {"effective_coordination_number": 3.15, "oxygen_bond_angstrom": 2.32, "share_of_its_oxygens_on_Si": 0.65, "share_of_its_oxygens_on_Hf": 0.53}, "Sr": {"effective_coordination_number": 4.39, "oxygen_bond_angstrom": 2.518, "share_of_its_oxygens_on_Si": 0.6, "share_of_its_oxygens_on_Hf": 0.6}}, "Si_O_Si_bridges": 43, "oxygens_on_one_Si": 10, "O_O_bonds": 0}, "structure_from_the_learned_potentials": {"cell_angstrom": [10.5, 10.5, 29.0], "elements": "Si O O O O O O O O O Si O Si O O Si Si Si O O O O Si O O O O O Si O O Si O O O Si Si O O O O O O O O Si O Si O O Si Si Si O Si Si Si Si O O Si O O Si O O O Si O O Si O O O Hf Hf Hf O O Hf Hf O O O O Hf O O O Hf O O Hf O O O Hf O O Hf Hf Hf O Hf O O O O Hf O Hf O O O Hf Hf O O O O Hf O Hf O Hf O O O O Hf O O O O O O O Hf O O O O Hf Hf O Ag Ag Sr O O Ag O Ag O Ag Sr Ag", "tags": "1011111110001011000010010010010011111100010010001011111110001100110001112112111111112222111212121212212112212222211121222121221212221121112112221111111111111", "positions_angstrom": [[5.488, 5.357, 12.446], [1.604, 3.578, 8.807], [8.964, 1.475, 10.031], [1.763, 2.962, 11.416], [6.983, 6.078, 12.479], [7.904, 9.646, 9.919], [7.382, 0.764, 11.989], [5.255, 4.987, 10.876], [5.335, 10.21, 10.848], [5.848, 6.997, 9.17], [1.526, 3.075, 7.274], [8.261, 9.441, 5.542], [8.804, 1.597, 11.685], [1.726, 1.472, 7.208], [9.474, 7.107, 12.168], [0.362, 8.001, 11.946], [8.939, 3.014, 6.189], [4.393, 4.19, 7.216], [9.164, 0.213, 7.666], [5.529, 4.785, 6.157], [3.538, 1.641, 9.883], [5.599, 0.946, 6.371], [9.341, 0.075, 6.048], [0.474, 8.961, 13.209], [7.541, 5.536, 7.727], [2.897, 3.779, 6.61], [5.324, 5.578, 15.934], [0.413, 10.182, 5.786], [8.28, 0.438, 8.986], [3.384, 8.709, 12.7], [4.138, 5.215, 8.448], [7.196, 8.347, 6.175], [1.571, 6.875, 12.048], [7.147, 8.537, 11.998], [1.069, 0.935, 9.761], [10.348, 10.364, 13.82], [1.374, 9.838, 9.63], [9.349, 7.965, 17.769], [1.435, 9.415, 8.026], [3.192, 10.084, 6.138], [8.231, 4.339, 5.485], [9.896, 0.66, 12.465], [5.116, 2.912, 7.911], [6.744, 0.899, 8.701], [8.184, 6.755, 10.071], [7.1, 5.345, 6.167], [7.702, 2.66, 7.212], [7.386, 6.855, 8.671], [2.851, 9.677, 10.291], [7.171, 6.848, 5.487], [1.986, 2.322, 9.99], [4.686, 6.017, 9.724], [5.766, 4.183, 15.176], [8.92, 3.093, 12.162], [4.12, 0.103, 9.85], [7.911, 7.134, 11.634], [6.905, 9.944, 11.186], [1.708, 10.411, 6.77], [7.702, 8.119, 7.704], [9.097, 1.572, 5.397], [8.234, 4.322, 16.52], [7.043, 4.262, 17.735], [4.488, 10.1, 8.367], [6.295, 1.896, 7.509], [0.434, 8.816, 10.514], [5.428, 4.196, 13.569], [5.653, 8.899, 6.192], [4.717, 10.113, 6.758], [10.487, 3.394, 6.7], [1.072, 0.704, 14.473], [3.206, 7.289, 12.006], [3.594, 6.971, 10.446], [4.773, 5.971, 23.603], [1.316, 6.018, 19.839], [5.238, 6.014, 18.159], [6.211, 9.474, 22.076], [0.058, 2.36, 18.248], [1.273, 9.517, 19.999], [4.132, 7.689, 17.875], [7.871, 0.698, 19.468], [2.691, 7.703, 19.471], [5.231, 2.847, 15.95], [6.464, 2.531, 19.854], [1.363, 7.936, 17.971], [2.331, 5.973, 23.552], [0.961, 2.474, 22.071], [10.023, 9.473, 23.603], [5.097, 0.724, 21.785], [3.818, 5.988, 19.682], [5.181, 2.41, 18.142], [6.502, 5.908, 19.886], [10.346, 7.724, 21.788], [5.306, 9.434, 18.092], [5.098, 7.722, 21.79], [9.314, 0.619, 17.984], [10.347, 4.224, 21.787], [0.013, 9.497, 18.421], [2.331, 2.474, 23.544], [6.67, 7.653, 17.929], [8.877, 4.222, 23.18], [6.214, 2.473, 22.081], [7.914, 4.265, 19.607], [10.023, 5.973, 23.603], [8.009, 7.652, 19.425], [3.807, 9.49, 19.604], [5.097, 4.222, 21.789], [2.372, 0.721, 21.589], [1.088, 4.158, 18.026], [0.962, 5.974, 22.077], [2.331, 9.477, 23.549], [3.625, 4.221, 23.177], [7.582, 2.476, 23.559], [7.625, 4.219, 21.596], [1.117, 6.078, 15.931], [2.596, 4.278, 19.456], [0.248, 6.173, 17.61], [7.624, 0.728, 21.596], [3.751, 2.418, 19.627], [7.624, 7.723, 21.595], [4.772, 9.472, 23.6], [3.625, 0.721, 23.174], [1.308, 0.708, 17.955], [6.211, 5.972, 22.079], [4.203, 4.227, 18.034], [3.626, 7.722, 23.178], [7.582, 9.476, 23.549], [6.568, 0.766, 17.935], [2.375, 4.225, 21.59], [9.042, 9.427, 19.836], [8.876, 7.722, 23.179], [10.025, 2.472, 23.6], [10.346, 0.722, 21.785], [6.516, 9.479, 19.837], [1.246, 2.428, 19.953], [4.772, 2.47, 23.603], [4.032, 0.711, 17.731], [9.046, 2.577, 19.586], [2.691, 0.698, 19.483], [7.582, 5.974, 23.551], [7.406, 4.087, 15.155], [9.072, 5.852, 19.324], [2.374, 7.723, 21.594], [0.962, 9.473, 22.075], [8.877, 0.723, 23.179], [9.148, 9.924, 14.814], [3.155, 5.991, 15.713], [2.581, 0.413, 12.757], [7.897, 7.98, 15.714], [9.265, 3.12, 16.806], [4.193, 6.28, 12.863], [8.268, 1.168, 15.813], [5.725, 9.315, 16.033], [5.532, 0.82, 15.224], [8.959, 5.74, 16.501], [2.668, 0.505, 15.895], [0.282, 4.364, 12.511], [4.399, 8.869, 14.501]]}, "structure_after_r2SCAN": {"cell_angstrom": [10.5, 10.5, 29.0], "elements": "Si O O O O O O O O O Si O Si O O Si Si Si O O O O Si O O O O O Si O O Si O O O Si Si O O O O O O O O Si O Si O O Si Si Si O Si Si Si Si O O Si O O Si O O O Si O O Si O O O Hf Hf Hf O O Hf Hf O O O O Hf O O O Hf O O Hf O O O Hf O O Hf Hf Hf O Hf O O O O Hf O Hf O O O Hf Hf O O O O Hf O Hf O Hf O O O O Hf O O O O O O O Hf O O O O Hf Hf O Ag Ag Sr O O Ag O Ag O Ag Sr Ag", "tags": "1011111110001011000010010010010011111100010010001011111110001100110001112112111111112222111212121212212112212222211121222121221212221121112112221111111111111", "positions_angstrom": [[5.573, 5.324, 12.286], [1.604, 3.578, 8.807], [8.918, 1.51, 10.022], [1.853, 2.856, 11.47], [7.027, 6.106, 12.404], [7.905, 9.666, 9.937], [7.387, 0.767, 12.037], [5.342, 4.961, 10.736], [5.327, 10.305, 10.845], [5.848, 6.997, 9.17], [1.526, 3.075, 7.274], [8.261, 9.441, 5.542], [8.877, 1.536, 11.676], [1.726, 1.472, 7.208], [9.439, 7.391, 12.25], [0.446, 8.033, 11.931], [8.939, 3.014, 6.189], [4.393, 4.19, 7.216], [9.164, 0.213, 7.666], [5.529, 4.785, 6.157], [3.528, 1.667, 9.805], [5.599, 0.946, 6.371], [9.341, 0.075, 6.048], [0.82, 9.031, 13.14], [7.541, 5.536, 7.727], [2.897, 3.779, 6.61], [5.735, 5.439, 15.456], [0.413, 10.182, 5.786], [8.28, 0.438, 8.986], [3.502, 8.636, 12.589], [4.138, 5.215, 8.448], [7.196, 8.347, 6.175], [1.596, 6.872, 12.0], [7.06, 8.55, 11.97], [1.051, 0.945, 9.739], [10.596, 10.421, 13.633], [1.371, 9.85, 9.62], [9.808, 7.837, 17.118], [1.435, 9.415, 8.026], [3.192, 10.084, 6.138], [8.231, 4.339, 5.485], [9.915, 0.406, 12.23], [5.116, 2.912, 7.911], [6.744, 0.899, 8.701], [8.224, 6.811, 10.052], [7.1, 5.345, 6.167], [7.702, 2.66, 7.212], [7.386, 6.855, 8.671], [2.856, 9.712, 10.28], [7.171, 6.848, 5.487], [1.974, 2.333, 9.989], [4.691, 6.02, 9.685], [6.131, 4.015, 14.745], [9.132, 2.915, 12.354], [4.111, 0.144, 9.821], [7.943, 7.206, 11.602], [6.883, 9.97, 11.178], [1.708, 10.411, 6.77], [7.702, 8.119, 7.704], [9.097, 1.572, 5.397], [8.67, 4.221, 15.888], [7.542, 4.09, 17.129], [4.488, 10.1, 8.367], [6.295, 1.896, 7.509], [0.455, 8.802, 10.475], [5.582, 4.007, 13.211], [5.653, 8.899, 6.192], [4.717, 10.113, 6.758], [10.487, 3.394, 6.7], [1.196, 1.049, 14.107], [3.215, 7.208, 11.958], [3.587, 6.938, 10.397], [5.287, 5.862, 22.948], [1.796, 5.913, 19.191], [5.706, 5.925, 17.571], [6.726, 9.365, 21.422], [0.56, 2.252, 17.568], [1.745, 9.39, 19.299], [4.589, 7.581, 17.224], [8.387, 0.598, 18.835], [3.143, 7.598, 18.796], [5.658, 2.642, 15.468], [6.987, 2.423, 19.251], [1.822, 7.775, 17.248], [2.846, 5.864, 22.897], [1.476, 2.364, 21.417], [10.538, 9.364, 22.948], [5.611, 0.615, 21.131], [4.292, 5.904, 19.071], [5.666, 2.278, 17.584], [7.023, 5.806, 19.251], [10.86, 7.614, 21.134], [5.781, 9.337, 17.473], [5.612, 7.613, 21.135], [9.814, 0.549, 17.367], [10.862, 4.115, 21.132], [0.476, 9.387, 17.707], [2.846, 2.364, 22.89], [7.132, 7.544, 17.304], [9.392, 4.112, 22.526], [6.729, 2.364, 21.427], [8.423, 4.158, 18.974], [10.538, 5.863, 22.948], [8.502, 7.548, 18.768], [4.284, 9.361, 18.982], [5.611, 4.112, 21.134], [2.887, 0.611, 20.935], [1.592, 4.051, 17.393], [1.477, 5.864, 21.422], [2.846, 9.367, 22.895], [4.139, 4.111, 22.523], [8.097, 2.366, 22.904], [8.139, 4.109, 20.941], [1.413, 5.686, 15.204], [3.09, 4.163, 18.823], [0.681, 6.038, 16.953], [8.139, 0.619, 20.942], [4.233, 2.293, 19.049], [8.138, 7.613, 20.94], [5.286, 9.363, 22.946], [4.14, 0.612, 22.52], [1.813, 0.598, 17.258], [6.726, 5.862, 21.424], [4.693, 4.108, 17.477], [4.14, 7.612, 22.524], [8.096, 9.367, 22.895], [7.068, 0.676, 17.333], [2.889, 4.115, 20.936], [9.55, 9.314, 19.161], [9.391, 7.613, 22.524], [10.54, 2.362, 22.946], [10.86, 0.613, 21.13], [7.031, 9.372, 19.196], [1.727, 2.295, 19.282], [5.287, 2.361, 22.949], [4.527, 0.596, 17.156], [9.56, 2.504, 18.897], [3.167, 0.573, 18.828], [8.097, 5.865, 22.897], [7.759, 3.945, 14.588], [9.583, 5.723, 18.622], [2.889, 7.613, 20.94], [1.476, 9.364, 21.42], [9.392, 0.613, 22.525], [9.539, 9.947, 14.745], [3.496, 5.812, 15.226], [2.847, 0.442, 12.505], [8.288, 7.879, 15.085], [9.826, 3.092, 16.057], [4.237, 6.164, 12.761], [8.341, 1.201, 15.349], [6.204, 9.327, 15.469], [5.925, 0.816, 14.074], [9.345, 5.658, 15.844], [3.15, 0.528, 15.245], [0.669, 3.568, 13.422], [4.746, 8.871, 14.159]]}, "run_times": ["melt and quench of 2 cells with the learned potential PET-MAD, 64 runs (157 atoms): 2,708 to 5,599 s each on 4 vCPUs (AMD EPYC, Intel Xeon).", "r²SCAN relaxation, 125 runs (157 atoms): 108 to 845 s each on 16 vCPUs (AMD EPYC, Intel Xeon).", "HSE06 single point, 4 runs (157 atoms): 424 to 968 s each on 16 vCPUs (AMD EPYC, Intel Xeon)."]}